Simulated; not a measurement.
{"formula": "RbSn2Br5", "space_group": "I4/mcm", "property": "relaxed structure and ground state", "method": {"name": "LDA", "program": "dft", "in_general": "The crystal is relaxed with density functional theory in a plane-wave PAW code, using LDA, the local density approximation, with spin. DFT starts from a learned potential's guess (PET-MAD or PET-OMat) where that lies near the starting structure, and from the starting structure too where the guess goes far. A few collinear magnetic orders are tried wherever a moment survives, and the relaxation keeps the starting symmetry unless such an order lowers it. All this is at 0 K, for perfectly ordered crystals, without zero-point energy, spin–orbit coupling, a Hubbard U or long-range dispersion forces.", "caveats": ["Its PAW files were made for PBE, and in tests two programs' LDA formation energies typically differed by 0.01 eV per atom, and by 0.02 in oxides."]}, "structure": {"cell": {"a": 8.09, "c": 14.168}, "sites": [["Rb", "4a", 0, 0, 0.25], ["Sn", "8h", 0.1655, 0.6655, 0], ["Br", "4c", 0, 0, 0], ["Br", "16l", 0.1574, 0.6574, 0.3633]], "relaxed_in": "LDA", "starting_structure": "a calculated one from the Materials Project", "before_relaxation": {"space_group": "I4/mcm", "cell": {"a": 8.472, "c": 15.096}, "sites": [["Rb", "4a", 0, 0, 0.25], ["Sn", "8h", 0.1815, 0.6815, 0], ["Br", "4c", 0, 0, 0], ["Br", "16l", 0.1631, 0.6631, 0.3672]]}}, "values": {"volume_Å3_per_atom": 28.98, "density_g_per_cm3": 5.17, "formation_energy_eV_per_atom": -1.042, "band_gap_eV": 2.12, "least_direct_gap_eV": 2.27, "magnetic_order": "none"}, "notes_on_the_results": {"notes": ["Relaxed RbSn₂Br₅: space group I4/mcm, 16 atoms in the primitive cell, 28.98 Å³ per atom, 5.17 g/cm³", "Neighbours: Rb has 10 Br (8 at 3.45 and 2 at 3.54 Å). Sn has 8 Br (2 at 2.80, 2 at 3.02 and 4 at 3.25 Å). Br1 has 4 Sn at 3.02 Å and 2 Rb at 3.54 Å. Br2 has 3 Sn (1 at 2.80 and 2 at 3.25 Å) and 2 Rb at 3.45 Å. The shortest Sn–Sn distance is 3.79 Å.", "Formation energy: −1.042 eV per atom, from bcc Rb (space group Im-3m), white Sn (space group I4_1/amd; LDA puts this form 18 meV per atom lower than grey Sn) and solid Br₂ (space group Cmce).", "Magnetism: no moments survive from a start with parallel spins.", "Band gap (LDA): 2.12 eV, indirect, from a point near k = (0.27, 0.27, 1) to the zone-boundary point k = (0, 0, 1). At their nearest, the two edges' k-points lie 0.29 Å⁻¹ apart. The least direct gap is 2.27 eV, at the zone-boundary point k = (0, 0, 1). Here k is in the reciprocal axes of the conventional cell."]}, "run_times": {"this_calculation": ["LDA single point, 2 runs (16 atoms): 7 s (16 k-points, spin-polarised) and 11 s (5×5×5 k-mesh) on 4 vCPUs (AMD EPYC).", "LDA relaxation (16 atoms, 16 k-points, 6 steps): 13 s on 4 vCPUs (AMD EPYC).", "LDA single point with band energies, 3 runs (16 atoms, 3×3×3 k-mesh): from 15 s (bands at 15 k-points) to 22 s (bands at 26 k-points) on 4 vCPUs, summing to 54 s.", "Together these used 5.7 vCPU-minutes."]}}